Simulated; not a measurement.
{"formula": "Si2SeS3", "space_group": "Cm", "property": "point defect", "of": {"defect": "interstitial S"}, "method": {"name": "r²SCAN+rVV10 supercell at one k-point, searched from several starting structures in PBEsol, corrected for its size, and set against HSE06's band edges", "program": "VASP 6.6.1, with our DFT code for the band edges and the permittivity, and pydefect 0.10.1 for the correction", "known_error": "This sort of defect wasn't checked systematically, but donors' levels deeper than 0.1 eV were 0.4 eV from measured ones on average, and anion vacancies' 0.6 eV; formation energies were 0.5 eV off for Schottky and Frenkel pairs, nearly all in halides, and a like calculation of neutral oxygen vacancies was 0.8 eV off."}, "notes": ["Charges from +2 to −2 were calculated, in a supercell of 48 atoms whose images lie 11.2 Å apart. There, at one mean-value k-point, away from Γ, VASP relaxed 15 defect structures with PBEsol, and then, with r²SCAN+rVV10, the best at each charge that the defect held. A relaxation stops, often at its first step in the second functional, once it is predicted to gain under 4 meV more in the first or 8 meV in the second, and that gain is counted. One that runs out of steps may have up to 50 meV left. The size correction (after Kumagai and Oba) uses a static permittivity of 3.7 to 8.0 by axis.", "Each charge's spin was chosen at a k-point that splits degenerate levels, and in PBEsol unless another came close there, so a higher one may be the true one. Only its likeliest places were calculated, so a lower one may have been missed. Only the nearest neighbours are listed, so longer bonds may be left out.", "The remaining notes are on the crystal's structure and ground state.", "The gap in r²SCAN+rVV10 is typically 20 to 30% too narrow, by our tests."], "caution": "Some of these results are doubtful; see the notes after them.", "structure": {"cell": {"a": 11.173, "b": 5.597, "c": 5.618, "beta": 119.97}, "sites": [["Si", "4b", 0, 0.2472, 0], ["Se", "2a", 0.3722, 0, 0.6461], ["S", "2a", 0.1181, 0, 0.9115], ["S", "2a", 0.6164, 0, 0.3186], ["S", "2a", 0.8865, 0, 0.1012]], "relaxed_in": "r²SCAN+rVV10", "starting_structure": "a calculated one from the Open Quantum Materials Database"}, "values": {"stable_charges": null, "transition_levels": null, "formation_energy_with_fermi_level_at_valence_band_top_eV": null, "formation_energy_with_fermi_level_in_mid_gap_eV": null}, "ground_state": {"method": "r²SCAN+rVV10", "program": "our DFT code", "energy_above_hull_meV_per_atom": 13, "magnetic_order": "none"}, "notes_on_the_results": {"notes": ["The band edges are HSE06's, by our DFT code, 3.5 eV apart. Aligned by the mean electrostatic potential, HSE06's valence-band top lies 0.41 eV below r²SCAN+rVV10's, and its conduction-band bottom 0.29 eV above r²SCAN+rVV10's, whose gap is 2.79 eV with the supercell's settings. Unless it is said below, a deep level stays put while those edges move, so its depth changes by that edge's shift.", "The defect's levels aren't settled, since at a charge of 0 and −2 the whole cell rearranged. Started from the same rearrangement, the perfect supercell gains nothing that matters in PBEsol, so the rearrangement is the defect's own, and reaches too far for this cell.", "The study goes on without counting those runs of the defect, so none of the numbers below is settled. That leaves no calculated state at a charge of −2, though one there may be stable. It may lie far lower, so any formation energy below may be far too high, and any charge beyond those that were calculated is a guess. As the Fermi level rises through the gap, the defect's charge goes from +1 to 0, then −1. (+1/0) lies 0.89 eV above the valence-band top and 2.60 eV below the conduction-band bottom. (0/−1) lies 2.45 eV above the valence-band top and 1.04 eV below the conduction-band bottom.", "At a charge of −1, with one unpaired electron and 91% of the atoms' spin on one S and one Se, it has 2 Si at 2.26 to 2.30 Å and 1 Se at 2.75 Å. At a charge of 0, it has 1 Se at 2.35 Å, 2 Si at 2.37 to 2.40 Å and 1 S at 2.71 Å. At a charge of +1, with one unpaired electron and 55% of the atoms' spin on one S, it has 1 S at 2.01 Å.", "Formation energy, not settled: 2.34 eV with the Fermi level in mid-gap (1.45 eV at the valence-band top and 1.30 eV at the conduction-band bottom), under the conditions of growth that favour the defect most, with a chemical potential, counted from the element at 0 K, of −0.37 eV for S, in equilibrium with elemental Se, solid SiS₂ from the Materials Project and solid SiSe₂ (structure by analogy). Under the conditions that favour it least, it costs 0.76 eV more. These energies put the crystal 13 meV per atom above its competing phases of other formulas, which is within the functional's error, so it is taken as level with them, which narrows the chemical potentials' range or fixes them.", "At a charge of −1 the defect can capture a hole from the valence-band top, which frees 2.45 eV. Its luminescence isn't settled, since its levels aren't, so these numbers are only for information. The atoms then move, by 5.8 amu^½ Å in mass-weighted distance, and give 1.04 eV to phonons, so the emission peaks at 1.41 eV. Of that relaxation, 0.09 eV is the correction for the cell's size, mostly for the ions' polarisation beyond it. The motion and its forces are only those within the cell. By the forces that set off that motion, the phonons' mean energy is 27 meV, and so the Huang–Rhys factor is 38. That makes the band 0.39 eV wide at half its height in the cold, and 0.57 eV at 300 K. The two states' parabolas cross 0.48 eV up, which is the classical barrier to capture without light. Any error in HSE06's gap passes into these energies.", "At a charge of +2, 0 and −2 at least one starting structure didn't settle, or rearranged the whole cell, and is left out.", "These further numbers aren't settled. States at a charge of 0 and −2 aren't counted, since the whole cell rearranged. If they are counted, then by r²SCAN+rVV10's own states, at +2, +1, 0, −1 and −2, (0/−2) lies 0.08 eV below the conduction-band bottom. The formation energy in mid-gap is then 1.11 eV, under the conditions of growth that favour the defect most."]}, "run_times": {"this_property": ["Our DFT code, r²SCAN single point, 2 runs (6 atoms): 8 s (4×4×4 k-mesh) and 14 s (245 k-points) on 4 vCPUs (AMD EPYC).", "Our DFT code, r²SCAN single point with band energies, 4 runs (6 atoms): from 8 s (4×4×4 k-mesh, bands at 10 k-points) to 18 s (4×4×4 k-mesh, bands at 132 k-points) on 4 vCPUs (AMD EPYC), summing to 46 s.", "Our DFT code, HSE06 single point with band energies (6 atoms, 4×4×4 k-mesh, bands at 2 k-points): 34 s on 16 vCPUs (AMD EPYC).", "Our DFT code, r²SCAN DFPT Γ-point phonons, permittivity and Born charges with their ground state (6 atoms, 4×4×4 k-mesh, further k-points of its own for the field's response): 16 s on 16 vCPUs (AMD EPYC).", "pydefect, finite-size charge corrections, 15 runs: 2 to 3 s each on 4 vCPUs, summing to 36 s.", "Its runs, timed or not, include those on the perfect crystal, and any on an element, but not those behind its hull of competing phases."]}}